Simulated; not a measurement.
{"material": "amorphous SiO₂/largely crystalline HfO₂ with an oxide layer of Po", "family": "dipole layers between amorphous silica and largely crystalline hafnia", "design": {"dopant": "Po", "codopant": null, "share": 50}, "added_cations_1e14_per_cm2": {"Po": 7.26}, "method": "Learned potentials made this structure. NEP89 quenched the two films, and PET-MAD relaxed them, and then, with every mass set to 25 u, melted the middle of the stack at 5000 K, held it at 3200 K for 4.5 ps, cooled it to 1400 K in 9 ps and then to 100 K, and relaxed it. r²SCAN at 500 eV (PAW, Γ point, dipole correction) then relaxed it for up to 12 steps, towards 0.12 eV/Å. Atoms tagged 0 stayed where the potentials put them, and those tagged 2 moved as one body. The undoped stacks' and crystalline oxides' values were calculated beforehand in the DFT code, with the same PAW files. A threshold shift is the vacuum step of a blank, which is the same stack with a layer of HfO₂, less this stack's.", "check_against_measurements": "This method missed its check: for six elements, differences between mean shifts were 0.32 V off, where 0.25 was allowed and predicting no change gives 0.44. That supports a large change's direction, and not its size. The other quantities are unchecked. No measured shift was compared for Po.", "limits": "There is no silicon channel, gate metal or fixed charge, and the layer was put at the interface by hand. The potentials have no explicit long-range electrostatics. PET-MAD's energies favour large dipoles more than r²SCAN's do, so it probably exaggerates differences between layers. The slab's free faces can set its gap. The melt's height is fixed by an assumed volume for each oxide, which the added thickness mostly repeats.", "note": "This is one small glass. Its step scatters from glass to glass by 0.6 to 1.2 V, depending on the layer, so only the mean of many is a prediction. A state's shares are as the DFT code divides it among the atoms, and another division would give other shares.", "zero_of_the_shifts": "The blank only adds HfO₂ to HfO₂, which should shift nothing, yet its vacuum step lies 0.26 ± 0.05 V from that of the stack with no layer, for an unknown cause. So the zero of these shifts is unsure by about that much, and those from the blank were mostly more negative than the measured ones.", "threshold_shift_of_all_cells_V": {"mean": -0.785, "standard_error": 0.059, "cells": 126, "mean_from_the_stack_with_no_layer": -0.517}, "r2SCAN": {"vacuum_step_hafnia_less_silica_eV": -1.284, "slab_gap_eV": 3.147, "highest_filled_state_shares": {"O": 0.95, "Si": 0.0, "Hf": 0.05, "Po": 0.0}, "lowest_empty_state_shares": {"O": 0.48, "Si": 0.01, "Hf": 0.04, "Po": 0.47}, "threshold_shift_V": -0.493, "largest_force_left_eV_per_angstrom": 0.622, "dopants": {"Po": {"effective_coordination_number": 3.88, "oxygen_bond_angstrom": 2.117, "share_of_its_oxygens_on_Si": 0.5, "share_of_its_oxygens_on_Hf": 0.42}}, "Si_O_Si_bridges": 40, "oxygens_on_one_Si": 16, "O_O_bonds": 0}, "structure_from_the_learned_potentials": {"cell_angstrom": [10.5, 10.5, 30.0], "elements": "O O Si O Si Si Si O O O O Si O O O O O O O Si O Si O Si O Si Si O O Si O Si O O O O O Si O O Si O Si Si O O Si O O O O Si Si O O O Si O Si O O O O O O O O Si O Si Si O O O O O Hf O O Hf Hf Hf O O Hf O O O O O Hf O O Hf Hf Hf Hf O O O O O Hf O Hf O O O Hf O O O O O O O Hf Hf Hf Hf Hf O Hf Hf O O O O O O Hf O O Hf O O O Hf O O Hf O O O O Po Po O O O O O Po Po Po Po O O O O Po O O O O O O Po", "tags": "101011100100100101101010100100100100001110111010000001001110011101100010112121111111211222211212121111211221211222221111112121111111211112211111111111111111111111111111", "positions_angstrom": [[3.672, 1.418, 10.044], [4.858, 1.587, 7.652], [5.048, 6.935, 9.545], [4.294, 5.002, 6.73], [9.662, 8.022, 13.606], [9.65, 6.355, 11.213], [1.667, 7.026, 12.473], [9.667, 4.363, 6.135], [8.791, 8.791, 8.278], [0.712, 5.994, 11.627], [9.619, 6.216, 7.798], [8.195, 3.984, 6.756], [4.535, 6.07, 10.829], [8.882, 0.385, 5.184], [7.023, 5.058, 6.399], [6.837, 3.364, 10.442], [2.601, 3.229, 5.919], [8.581, 3.134, 15.863], [9.525, 2.844, 10.425], [2.325, 1.642, 6.02], [3.674, 8.511, 16.838], [7.65, 1.052, 6.029], [9.655, 9.558, 13.058], [9.894, 7.629, 8.534], [6.261, 0.368, 10.513], [5.708, 5.776, 6.987], [1.197, 8.036, 6.259], [8.313, 1.37, 12.136], [0.794, 8.129, 7.856], [0.125, 5.529, 6.704], [5.852, 8.226, 10.126], [8.999, 10.402, 8.284], [2.305, 1.253, 7.623], [2.057, 3.866, 15.873], [0.942, 1.291, 5.277], [7.701, 0.554, 7.581], [5.988, 5.991, 8.575], [3.509, 1.893, 8.529], [0.646, 2.092, 14.362], [6.934, 9.116, 12.386], [4.451, 5.673, 12.426], [0.524, 9.231, 5.406], [5.881, 9.435, 11.197], [8.618, 0.031, 17.069], [2.224, 8.406, 11.862], [8.339, 3.732, 8.352], [3.164, 9.381, 12.795], [3.242, 3.494, 8.539], [4.696, 9.592, 7.095], [5.389, 7.23, 6.326], [7.774, 2.646, 5.976], [4.857, 0.524, 6.394], [4.173, 8.086, 7.003], [0.441, 1.103, 11.758], [3.883, 7.493, 8.497], [3.593, 0.827, 5.411], [8.315, 3.798, 9.953], [9.878, 5.568, 15.595], [1.401, 1.503, 12.975], [1.544, 5.079, 7.364], [6.196, 0.616, 5.496], [9.269, 0.328, 9.819], [5.369, 6.66, 13.33], [9.931, 7.505, 10.126], [0.556, 6.672, 5.638], [0.728, 7.488, 13.747], [4.431, 9.692, 11.879], [10.387, 0.167, 5.763], [2.803, 8.039, 6.142], [2.924, 4.26, 7.134], [9.523, 1.358, 11.035], [10.269, 0.291, 7.374], [5.051, 2.8, 21.558], [8.542, 1.038, 22.07], [6.106, 4.552, 22.993], [0.452, 4.771, 20.491], [1.831, 6.298, 23.97], [5.008, 6.333, 21.599], [2.385, 1.1, 16.36], [1.737, 6.288, 20.166], [6.589, 5.767, 18.42], [6.955, 2.67, 17.109], [8.833, 8.097, 14.965], [8.471, 7.94, 21.877], [9.516, 1.05, 23.747], [7.786, 2.766, 20.488], [0.651, 1.1, 20.778], [6.104, 1.051, 23.0], [8.302, 2.799, 24.094], [3.16, 8.05, 23.931], [6.994, 6.304, 22.375], [5.661, 1.414, 13.405], [5.371, 4.047, 17.947], [1.831, 9.795, 23.973], [4.102, 8.058, 22.142], [6.994, 2.801, 22.375], [1.58, 2.934, 20.224], [8.3, 6.294, 24.09], [7.871, 4.111, 18.212], [2.151, 10.018, 18.342], [9.959, 9.893, 19.455], [8.97, 6.514, 18.747], [9.518, 4.55, 23.735], [5.016, 9.8, 21.537], [9.178, 7.135, 16.773], [3.156, 1.048, 23.921], [0.079, 2.792, 23.031], [7.195, 5.611, 20.378], [6.994, 9.802, 22.378], [8.605, 4.583, 22.019], [2.571, 6.368, 22.107], [8.299, 9.796, 24.1], [0.078, 6.297, 23.034], [0.078, 9.796, 23.043], [6.103, 8.052, 23.002], [0.791, 4.545, 24.807], [4.098, 4.551, 22.066], [4.082, 1.072, 22.039], [3.643, 1.104, 18.111], [8.924, 4.44, 19.953], [4.689, 8.431, 18.759], [3.246, 8.098, 20.143], [9.516, 8.05, 23.743], [8.643, 8.37, 19.76], [3.158, 4.552, 23.919], [0.524, 7.87, 17.105], [0.515, 7.9, 20.403], [2.509, 9.784, 22.063], [9.617, 4.044, 13.283], [3.486, 8.623, 14.199], [3.465, 4.889, 17.512], [3.185, 1.259, 20.108], [0.79, 1.05, 24.817], [9.104, 1.157, 20.097], [7.606, 9.985, 20.446], [4.98, 1.822, 16.638], [3.839, 5.737, 15.63], [1.83, 2.797, 23.968], [0.79, 8.044, 24.815], [2.033, 5.955, 18.26], [1.382, 9.74, 20.257], [3.095, 4.54, 20.251], [2.877, 6.016, 12.867], [2.541, 2.812, 22.106], [2.337, 2.93, 18.249], [5.37, 2.097, 11.214], [7.849, 0.03, 13.618], [5.046, 10.339, 18.504], [6.558, 7.834, 19.165], [8.701, 5.252, 10.561], [2.176, 2.913, 12.654], [2.422, 0.27, 13.23], [4.591, 2.68, 14.655], [1.086, 4.278, 13.91], [4.894, 7.403, 15.262], [1.705, 9.299, 16.403], [4.793, 4.127, 12.742], [10.164, 2.788, 19.251], [6.242, 3.581, 15.288], [4.689, 6.465, 18.071], [8.22, 4.733, 14.69], [7.574, 0.522, 15.927], [7.262, 6.272, 16.515], [10.224, 0.248, 16.64], [8.432, 8.983, 17.577], [8.976, 6.968, 12.552], [8.173, 1.192, 18.177], [0.78, 2.338, 16.695]]}, "structure_after_r2SCAN": {"cell_angstrom": [10.5, 10.5, 30.0], "elements": "O O Si O Si Si Si O O O O Si O O O O O O O Si O Si O Si O Si Si O O Si O Si O O O O O Si O O Si O Si Si O O Si O O O O Si Si O O O Si O Si O O O O O O O O Si O Si Si O O O O O Hf O O Hf Hf Hf O O Hf O O O O O Hf O O Hf Hf Hf Hf O O O O O Hf O Hf O O O Hf O O O O O O O Hf Hf Hf Hf Hf O Hf Hf O O O O O O Hf O O Hf O O O Hf O O Hf O O O O Po Po O O O O O Po Po Po Po O O O O Po O O O O O O Po", "tags": "101011100100100101101010100100100100001110111010000001001110011101100010112121111111211222211212121111211221211222221111112121111111211112211111111111111111111111111111", "positions_angstrom": [[3.743, 1.467, 10.064], [4.858, 1.587, 7.652], [4.936, 6.755, 9.575], [4.294, 5.002, 6.73], [9.424, 7.496, 13.684], [9.381, 6.214, 11.078], [1.394, 6.535, 12.331], [9.667, 4.363, 6.135], [8.791, 8.791, 8.278], [0.374, 5.644, 11.443], [9.619, 6.216, 7.798], [8.195, 3.984, 6.756], [4.277, 5.717, 10.667], [8.882, 0.385, 5.184], [7.023, 5.058, 6.399], [6.615, 3.133, 10.171], [2.601, 3.229, 5.919], [8.155, 2.068, 15.824], [9.316, 2.839, 10.576], [2.325, 1.642, 6.02], [3.24, 7.626, 16.804], [7.65, 1.052, 6.029], [9.429, 9.113, 13.518], [9.894, 7.629, 8.534], [6.051, -0.114, 10.577], [5.708, 5.776, 6.987], [1.197, 8.036, 6.259], [7.982, 1.181, 12.032], [0.794, 8.129, 7.856], [0.125, 5.529, 6.704], [5.758, 7.806, 10.504], [8.999, 10.402, 8.284], [2.305, 1.253, 7.623], [1.614, 3.041, 16.046], [0.942, 1.291, 5.277], [7.701, 0.554, 7.581], [5.988, 5.991, 8.575], [3.509, 1.893, 8.529], [0.028, 0.99, 14.558], [6.696, 8.958, 12.784], [4.155, 5.157, 12.206], [0.524, 9.231, 5.406], [5.703, 9.092, 11.474], [8.165, -0.944, 17.021], [1.988, 7.948, 11.838], [8.339, 3.732, 8.352], [2.879, 8.878, 12.869], [3.242, 3.494, 8.539], [4.696, 9.592, 7.095], [5.389, 7.23, 6.326], [7.774, 2.646, 5.976], [4.857, 0.524, 6.394], [4.173, 8.086, 7.003], [0.144, 0.922, 11.914], [3.883, 7.493, 8.497], [3.593, 0.827, 5.411], [8.113, 3.699, 9.919], [9.709, 4.491, 15.986], [1.011, 0.987, 13.263], [1.544, 5.079, 7.364], [6.196, 0.616, 5.496], [9.231, 0.356, 9.798], [5.002, 6.044, 13.288], [9.802, 7.436, 10.119], [0.556, 6.672, 5.638], [0.504, 6.903, 13.693], [4.201, 9.284, 12.076], [10.387, 0.167, 5.763], [2.803, 8.039, 6.142], [2.924, 4.26, 7.134], [9.3, 1.313, 11.096], [10.269, 0.291, 7.374], [4.698, 1.95, 21.482], [8.178, 0.227, 22.0], [5.751, 3.711, 22.932], [0.13, 3.916, 20.468], [1.476, 5.457, 23.908], [4.666, 5.499, 21.533], [1.946, 0.264, 16.363], [1.352, 5.497, 20.165], [6.247, 4.976, 18.412], [6.492, 1.958, 17.271], [8.737, 7.026, 15.042], [8.11, 7.091, 21.838], [9.161, 0.209, 23.686], [7.381, 1.928, 20.373], [0.254, 0.304, 20.747], [5.749, 0.211, 22.939], [7.947, 1.958, 24.033], [2.806, 7.209, 23.87], [6.639, 5.463, 22.313], [5.526, 0.97, 13.61], [5.052, 3.205, 18.129], [1.476, 8.955, 23.912], [3.756, 7.217, 22.1], [6.639, 1.96, 22.314], [1.209, 2.092, 20.174], [7.945, 5.453, 24.029], [7.585, 3.34, 18.132], [1.751, 9.194, 18.282], [9.628, 9.097, 19.405], [8.704, 5.646, 18.852], [9.163, 3.709, 23.674], [4.68, 8.957, 21.459], [8.981, 6.263, 16.882], [2.802, 0.207, 23.86], [-0.276, 1.951, 22.97], [6.828, 4.74, 20.333], [6.639, 8.961, 22.317], [8.246, 3.71, 21.955], [2.234, 5.514, 22.05], [7.944, 8.955, 24.039], [-0.276, 5.456, 22.973], [-0.277, 8.955, 22.982], [5.748, 7.211, 22.94], [0.436, 3.704, 24.746], [3.757, 3.713, 21.999], [3.739, 0.223, 21.995], [3.195, 0.271, 18.077], [8.602, 3.624, 19.92], [4.33, 7.575, 18.714], [2.9, 7.24, 20.086], [9.161, 7.209, 23.682], [8.384, 7.54, 19.786], [2.804, 3.711, 23.858], [0.284, 7.041, 17.118], [0.149, 7.121, 20.405], [2.176, 8.939, 22.013], [9.718, 3.45, 13.62], [3.147, 8.01, 14.237], [3.025, 3.982, 17.72], [2.776, 0.309, 20.086], [0.436, 0.209, 24.755], [8.694, 0.323, 20.022], [7.281, 9.135, 20.394], [4.566, 1.098, 16.601], [3.339, 4.867, 15.548], [1.475, 1.956, 23.906], [0.435, 7.203, 24.754], [1.635, 5.169, 18.238], [1.041, 8.98, 20.224], [2.802, 3.789, 20.1], [2.567, 5.459, 12.652], [2.204, 2.013, 22.024], [2.049, 2.089, 18.302], [5.447, 1.774, 11.244], [7.752, -0.127, 13.802], [4.62, 9.477, 18.359], [6.19, 6.98, 19.14], [8.318, 5.19, 10.494], [1.843, 2.411, 13.361], [2.08, -0.259, 13.288], [4.323, 2.098, 14.736], [0.992, 4.062, 14.378], [4.436, 6.546, 15.23], [1.387, 8.477, 16.329], [4.492, 3.6, 12.455], [9.772, 1.949, 19.177], [5.879, 3.068, 15.52], [4.369, 5.635, 17.918], [8.04, 3.884, 14.906], [7.166, -0.881, 15.747], [7.089, 5.373, 16.507], [9.749, -0.594, 16.655], [8.13, 8.046, 17.652], [8.714, 6.764, 12.43], [7.646, 0.28, 18.03], [0.181, 1.383, 16.589]]}, "run_times": ["melt and quench of 2 cells with the learned potential PET-MAD, 64 runs (168 atoms): 2,073 to 5,626 s each on 4 vCPUs (AMD EPYC, Intel Xeon).", "r²SCAN relaxation, 128 runs (168 atoms): 518 to 2,267 s each on 16 vCPUs (AMD EPYC, Intel Xeon).", "HSE06 single point, 4 runs (168 atoms): 678 to 897 s each on 16 vCPUs (AMD EPYC)."]}